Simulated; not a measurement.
{"film": "HfSi", "face": "HfSi(210)", "precursor": "HfI4", "co_reactants": ["SiH2I2"], "about": "A calculated cycle of thermal atomic layer deposition (ALD), in growth on one face of the film itself, so it says nothing of nucleation on another material. Its values are calculated, and use a measurement only where they say so. The precursor and the process may never have been tried, and volatility wasn't calculated. * marks an adsorbed species, (g) a gas and (s) a solid. Formulas show which atoms are joined, and no multiple bonds.", "caveat": "In rev-vdW-DF2's tests of this slab with Cl, CO and an adatom, a finer k-mesh than the energies' moved an energy of adsorption by up to 0.004 eV (0.2%), a wider cell (where the site was the same) by 0.009 eV (0.5%), and more held layers by 0.07 eV (4.1%), where the percentages are of those energies' mean size.", "series": ["Thermal ALD on HfSi(210) with SiH2I2, in which the metal's precursor changes", "Thermal ALD on HfSi(210) from HfI4, in which the co-reactant changes", "Thermal ALD from HfI4 and SiH2I2, in which the film or its face changes"], "conditions": "HfI4 at 10 Pa for 2 s, then SiH2I2 at 100 Pa for 10 s, each followed by 5 s in vacuum.", "method": {"slab": "The slab was cut from the crystal at rev-vdW-DF2's lattice (a = 6.878, b = 3.778, c = 5.234 Å), and is 6.0 Å thick, with its lowest 42% of atoms held and Si outermost. In rev-vdW-DF2 it had the lowest surface energy of 39 endings of 9 low-index faces that aren't polar, each in its smallest cell, at chemical potentials midway between those of the film's equilibria with its two neighbouring solids.", "dft": "Plane-wave PAW DFT in our DFT code. Each adsorbed fragment and each step was calculated alone on a slab about 11 to 14 Å wide. Learned potentials proposed poses and paths, and rev-vdW-DF2 gave the structures and the adsorbates' harmonic vibrations. r²SCAN+rVV10, optB88-vdW and RPBE are single points on those. optB88-vdW is close kin to rev-vdW-DF2, so their agreement shows little. RPBE has no dispersion, and can leave a molecule unbound on those structures, which acts as a false barrier to its landing, so its kinetics means little for bulky precursors.", "network": "The steps were listed by rule: the loss of each ligand, the scissions of small fragments, chosen transfers of H and of ligands, and the ways to volatile products. A step outside that list may be faster. A metal complex or silane that any of our cycles doses is taken only in the pose in which it lands, even where a step makes it on the face. Some have a form that is lower by 0.2 to about 2 eV, so such a step can be far too slow.", "rates": "Harmonic transition-state theory, on the adsorbates' own modes less a saddle's lowest, with those under 50 cm⁻¹ raised to that, and ideal gases with their full entropy. There's no tunnelling, and equivalent paths count once. Diffusion and a molecule's landing in its adsorbed state are assumed to have no barrier. An atom joins or leaves a solid, with no barrier, as a bare adatom. On a flat face a lone one usually lies well above the solid, so the last ligand may leave more easily at a real step or island. A metal atom can also do so with one of the face's O, as at a kink, and in a further run with one halogen. Either can give etching, which may or may not be real. Where DFT's layers of a compound film's own elements, or of Al or Zn, gather into islands, atoms also pass straight between those and the solids, which can speed etching as well as growth, though a step's values are a lone adatom's. Other atoms first have to leave theirs.", "simulation": "Our own mean-field rate equations, with 15 sites a nm² and nothing fitted to measurements, ran from the clean face for up to 100 cycles. Residues can go on building up for thousands, so even a growth that isn't marked as still changing may later fall, or stop. By-products never return, one with a metal, Si or B but no C or H leaves no faster than its vapour pressure in that functional allows (where it isn't also a reactant, and the calculated solids and 100 Pa of O2 can make it up; RPBE's is often many powers of ten above the others', and can give false etching), and the face keeps its structure. In a cycle, residues stay on top and block the face, and a solid that their chemical potentials favour is only noted. The precursor was also run by itself, on the steps that all its cycles on this face share, and once more with its metal's carbides, nitrides, oxides and phosphides free to grow and one atomic layer of the film within reach. Any carbon of its own can also become graphite, with no barrier, in a third such run, and in no other. In those three its own O, and its N except on a nitride, are crowded as its other fragments are. No other solid has a surface of its own, so the model can miss the growth of an oxide that ends a real window. The cycles ended sooner only where they repeated exactly, or were very slow to integrate. Any others are marked as still changing if their deposit varied by over 5% plus 0.005 atoms a nm² in the last 30, unless they swing. A swing's mean can depend on the time steps. The metal and each calculated compound of the film's two elements can grow, with no barrier to nucleation or to mixing, though a bare metal atom reaches a compound only through its pure solid, and one atomic layer of the earlier film can react in each cycle, or in the whole of a reactant's run by itself. Many windows rest on that depth. Si or B that nothing takes up stays adsorbed, so its dose limits itself by assumption. Bare foreign adatoms that are under 1e-20 a site name no solid, unless the face also holds islands of them, or bare carbon chains.", "crowding": "A fragment's binding weakens as in DFT's layers of it, or of one with the same two or more atoms other than H, and steeply beyond the densest, which a small cell can make too sharp for a large ligand. Any other, and NH3, is raised by the layer's spreading pressure times its van der Waals footprint, and if it's volatile by at most its binding. Any attraction in DFT's layers is left out, unless single atoms gather into islands. A gas with a calculated vapour pressure counts as volatile above 1e-4 Pa, a sharp switch that can itself start or stop the growth. Only this cycle's own layers lend their curves, so another cycle on this face may crowd the same fragment differently. A molecule that may lie on top of the layer takes almost no room, so one that evaporates slowly can pile up past a layer. A metal complex's saddle is raised as its reactants are, and any other by the mean of its two sides. There are no hydrogen bonds between unlike species, so NH3 and H2O are hindered too much. In 5678 of our rev-vdW-DF2 calculations of a fragment or a saddle in a layer of another, made after this rule was chosen, the mean rise was 0.52 eV, and 0.80 eV by this rule, whose mean error was 0.50 eV (77% of the rises' mean size). 40% of those layers were of O, CO, Cl or F, and 75% on pure metals. A full layer can jam, since a step's products need their whole size in it, which can give a false lack of growth. Growth can be very sensitive to those sizes: making one residue 7% smaller cut one cycle's a hundredfold, and giving fragments that differ only in H their own sizes, in place of one, moved some onsets by over 200 K, in several functionals alike. The model also assumes that H crowds only H, that bare metal atoms crowd only each other, that a co-reactant's own O, N, halogen, Si, B, Al or Zn species crowd only each other (but for O beside a halide or oxide precursor), and that all the rest crowd each other. In DFT's layers those groups do crowd each other. The assumption stands in for a real layer's defects and for reactions on top of it, so the groups' amounts can add up to more than a real face holds. One further run has a single group."}, "checks_against_measurements": ["This model missed our pass mark against published processes (70% of each outcome right, and temperatures within 50 K, better than guessing their median and 75% in order). So did an earlier version, whose cases guided its changes. It ran at its own doses, on flat faces, and is fitted to no case, but wasn't built blind to any. Growth counted, self-limited or not, at any temperature that the paper tried, unless one foreign solid stayed favoured. The figures are rev-vdW-DF2's. Its new cases are too few for a pass. Of 6 processes that grew the metal, it grew it in 3, but all of those are just old cases with one more dose. In 6 that grew an oxide or a nitride, it grew no metal, but nothing else either. For 7 precursors, its temperatures of decomposition were a mean 219 K from the published ones (42% of the absolute temperature; +162 K with its sign), or 120 K (23%; +40 K) if their carbon can become graphite, against 85 K for guessing their median. Many of the published ones are only upper bounds, and one is disputed. On the old cases, which are no test of the changes, it grew the metal in 19 of the 24 that did (RPBE in 4, and rev-vdW-DF2 in 2 if every adsorbate crowds every other), and wrongly in 3 of the 11 that didn't. It was off by 78 K (16%; +58 K) in 18 lowest reported temperatures of growth, against 47 K for guessing, and by 267 K (50%; +255 K) in 8 of decomposition, or 126 K (24%; +37 K) with graphite, against 86 K. Temperatures outside 50 to 650 °C count as those ends, and without graphite 9 of the 15 precursors didn't decompose below 650 °C. Most of the processes that grew the metal burn the ligands of Ru, Rh or Ir, and none confirms the model's growth from a chloride, or of a silicide or an aluminide.", "The model also missed our pass mark on published processes for Co, Cu, Ni, Pt, W and four nitrides, with no silicide or aluminide among them. They were listed beforehand, but the model was then changed after runs on closely related cycles, and a few weren't calculated. In rev-vdW-DF2 it grew the metal in 13 of 15 that did (7 if every adsorbate crowds every other, and 4 in RPBE), though two of those were only a Cu precursor's own decomposition. The count stayed at 13 until more of nitrogen's steps were added, which made it 14, but that came after these results had been seen, so the gain is no test. It grew the metal in just 2 of 12 more that had been set aside as poorer tests. It grew a conducting nitride in 2 of 10 that did, and only from 450 °C. Of 28 that gave an oxide, another nitride or nothing, it wrongly grew the conductor in 11 (4 with that crowding), and nothing in 14. With O₂ or O₃ as the only co-reactant, all 12 processes of Co, Cu, Ni and W really gave oxides, but it gave the metal in 7. It was off by a mean 122 K (23% of the absolute temperature; +89 K with its sign) in 11 lowest reported temperatures of growth, most of all on the nitrides, against 79 K for guessing their median. In 11 temperatures of decomposition, many only bounds and none on Cu or Ni, it was off by 264 K (51%; +264 K), or 135 K (26%; +84 K) with graphite, against 66 K. Those figures count as 650 °C the 2 that didn't grow below that, and the 7 that didn't decompose (1 with graphite).", "Against the tabulated enthalpies of 26 whole reactions of 12 precursors (halides, carbonyls and RuO₄), for each molecule of precursor, the mean absolute error was 1.57 eV (47% of the mean size) in rev-vdW-DF2, 1.59 (47%) in r²SCAN+rVV10, 1.94 (57%) in optB88-vdW and 1.76 (52%) in RPBE. Every one was too far uphill in every method, so the methods' spread doesn't show this error. VASP repeated three of them in all but RPBE, and was a further 0.05 to 0.36 eV uphill (2% to 13% of the error). In rev-vdW-DF2, 93 differences between them of over 0.3 eV (5.1 on average) were 15% off, and 95% had the right sign. So rev-vdW-DF2 missed our pass mark (0.5 eV and 15%). For 3 that burn two precursors' ligands, the mean absolute error was 5.53 eV (8.9% of the mean size) in rev-vdW-DF2, 4.46 (7.1%) in r²SCAN+rVV10, 5.67 (9.1%) in optB88-vdW and 4.88 (7.8%) in RPBE. So rev-vdW-DF2 missed our pass mark (the same).", "Against 15 barriers of small molecules on Ru, Rh, Ir and NiAl, derived from measurements (three are those of functionals that match molecular beams, one of them RPBE), the mean absolute error was 0.41 eV (46% of the mean size) in rev-vdW-DF2, 0.50 (55%) in r²SCAN+rVV10, 0.35 (39%) in optB88-vdW and 0.16 (18%) in RPBE. On average rev-vdW-DF2 put the 7 from the gas 0.56 eV (77%) too low, the 5 splittings on the surface 0.29 eV (31%) too low and the 3 recombinations 0.28 eV (22%) too high. In rev-vdW-DF2, 29 differences between them of over 0.2 eV (0.87 on average) were 58% off, and 86% had the right sign. So rev-vdW-DF2 missed our pass mark (0.2 eV and 25%, with differences under 50% off and 85% right in sign). RPBE met it. Trends between faces are barely tested. No measured case had a halogen, a precursor or a large ligand, or was on Mo or a silicide.", "Against 9 binding energies of H, O and small molecules on Ru, Rh and Ir, derived from measurements, the mean absolute error was 0.33 eV (29% of the mean size) in rev-vdW-DF2, 0.49 (43%) in r²SCAN+rVV10, 0.33 (29%) in optB88-vdW and 0.29 (25%) in RPBE. In rev-vdW-DF2, all of them were too strong. RPBE's error is mostly that of NH₃ and two alkanes, which it binds too weakly or not at all. In rev-vdW-DF2, 7 differences between them of over 0.2 eV (0.61 on average) were 25% off, and 100% had the right sign. So rev-vdW-DF2 missed our pass mark (0.2 eV and 25%, with differences under 50% off and 85% right in sign). Trends between faces are barely tested. No measured case had a halogen, a precursor or a large ligand, or was on Mo or a compound."], "this_network": {"fragments": 25, "steps": {"with a saddle": 27, "with no saddle on their lowest proposed path": 2, "with an estimated top": 3, "dropped, since a fragment of theirs falls apart by itself": 1}, "layers": 6}, "how_steps_are_given": "Each functional's list is the reaction energy and the barrier (electronic, in eV), and log10 of the rate constant per second at 200, 300 and 400 °C. All are for the bare face, and count from reactants that lie apart, so crowding changes them. A rate is the constant times each reactant's coverage, and a landing's is for one site at its dose's pressure. The bonds and the prefactor are rev-vdW-DF2's, and the prefactor goes with the electronic barrier at 300 °C. The lists of fastest steps rank only scissions, chosen transfers and desorption, and not additions or most other reverse steps, which may be faster.", "cycle": {"simulation": "rev-vdW-DF2's at 550 °C", "outcome": "self-limited growth, off the film's composition", "its last cycle's balance for each Hf atom, to two figures, without traces but with side reactions, which an endless supply of gas can make huge": "HfI4(g) + 6.2 SiH2I2(g) → HfSi2(s) + 4.2 SiI2(g) + 5.4 H2(g) + 0.65 I2(g) + 1.5 HI(g) + 5.2 I(g)", "route": "One closed route along that cycle's net flows, for one unit of HfSi2. Others run beside it, so its net reaction needn't be the balance.", "net": {"reaction": "HfI4(g) + 2 SiH2I2(g) → HfSi2(s) + 2 H2(g) + 8 I(g)", "electronic energy, and free energy at 200, 300 and 400 °C with each gas at 1 bar, in eV": {"rev-vdW-DF2": [14.52, 11.27, 10.6, 9.93], "r²SCAN+rVV10": [14.73, 11.49, 10.81, 10.14], "optB88-vdW": [14.78, 11.53, 10.86, 10.18], "RPBE": [14.1, 10.86, 10.18, 9.51]}, "agreement": "The functionals agree on the sign at 300 °C, where they differ by up to 0.68 eV, or 6% of its mean size."}, "doses": [{"dose": "HfI4", "sum": "HfI4(g) + Si* → HfSi(s) + 4 I(g)", "steps": [{"step": "HfI4(g) → HfI4*", "rev-vdW-DF2": [-3.42, 0.0, 3.5, 3.4, 3.4], "r²SCAN+rVV10": [-3.56, 0.0, 3.5, 3.4, 3.4], "optB88-vdW": [-3.4, 0.0, 3.5, 3.4, 3.4], "RPBE": [-1.46, 0.0, 3.5, 3.4, 3.4]}, {"step": "HfI4* → HfI3* + I*", "rev-vdW-DF2": [0.05, 0.17, 10.5, 10.8, 11.0], "r²SCAN+rVV10": [0.03, 0.18, 10.3, 10.7, 10.9], "optB88-vdW": [0.04, 0.19, 10.2, 10.6, 10.8], "RPBE": [-0.16, 0.22, 9.9, 10.3, 10.6], "bonds_at_the_saddle": "Hf–I 3.47 Å", "log10_prefactor": 12.3}, {"step": "HfI3* → HfI2* + I*", "rev-vdW-DF2": [0.57, 0.57, 6.9, 7.8, 8.5], "r²SCAN+rVV10": [0.65, 0.65, 6.0, 7.1, 7.9], "optB88-vdW": [0.53, 0.53, 7.1, 8.0, 8.6], "RPBE": [0.38, 0.45, 7.5, 8.4, 9.0], "bonds_at_the_saddle": "Hf–I 4.19 Å", "log10_prefactor": 12.8}, {"step": "HfI2* → HfI* + I*", "rev-vdW-DF2": [1.01, 1.01, 2.4, 4.3, 5.5], "r²SCAN+rVV10": [1.16, 1.16, 0.8, 3.0, 4.5], "optB88-vdW": [0.98, 0.98, 2.7, 4.4, 5.6], "RPBE": [0.95, 0.96, 2.2, 4.0, 5.2], "bonds_at_the_saddle": "Hf–I 4.23 Å", "log10_prefactor": 13.2}, {"step": "HfI* → Hf* + I*", "rev-vdW-DF2": [0.97, 0.97, 2.8, 4.7, 6.0], "r²SCAN+rVV10": [1.16, 1.16, 0.8, 3.0, 4.6], "optB88-vdW": [0.95, 0.95, 3.0, 4.9, 6.1], "RPBE": [0.98, 0.98, 2.7, 4.4, 5.6], "bonds_at_the_saddle": "Hf–I 4.19 Å", "log10_prefactor": 13.2}, {"step": "I* → I(g)", "times": "4", "rev-vdW-DF2": [2.94, 2.94, -16.9, -11.5, -7.8], "r²SCAN+rVV10": [2.99, 2.99, -17.4, -12.0, -8.1], "optB88-vdW": [2.98, 2.98, -17.4, -11.9, -8.1], "RPBE": [2.48, 2.48, -12.0, -7.5, -4.3], "log10_prefactor": 14.3}, {"step": "Hf* → Hf(s)", "reaction_energy_eV": {"rev-vdW-DF2": -1.46, "r²SCAN+rVV10": -1.71, "optB88-vdW": -1.49, "RPBE": -1.51}}, {"step": "1/2 Hf(s) + Si* → 1/2 HfSi2(s)", "times": "2", "reaction_energy_eV": {"rev-vdW-DF2": -0.97, "r²SCAN+rVV10": -1.07, "optB88-vdW": -0.96, "RPBE": -0.96}}, {"step": "HfSi2(s) → HfSi(s) + Si*", "reaction_energy_eV": {"rev-vdW-DF2": 0.21, "r²SCAN+rVV10": 0.19, "optB88-vdW": 0.21, "RPBE": 0.19}}]}, {"dose": "SiH2I2", "sum": "HfSi(s) + 2 SiH2I2(g) → HfSi2(s) + 2 H2(g) + 4 I(g) + Si*", "steps": [{"step": "SiH2I2(g) → SiH2I2*", "times": "2", "rev-vdW-DF2": [-2.4, 0.0, 4.7, 4.6, 4.6], "r²SCAN+rVV10": [-2.38, 0.0, 4.7, 4.6, 4.6], "optB88-vdW": [-2.47, 0.0, 4.7, 4.6, 4.6], "RPBE": [-1.2, 0.0, 4.7, 4.6, 4.6]}, {"step": "SiH2I2* → SiH2I* + I*, with no saddle by assumption", "times": "2", "note": "Many starts of SiH2I2* fell apart as they relaxed on the learned potential PET-MAD, so the simulation lets it split and rejoin with no saddle, beside any path that has one. DFT didn't test that.", "reaction_energy_eV": {"rev-vdW-DF2": -0.4, "r²SCAN+rVV10": -0.48, "optB88-vdW": -0.36, "RPBE": -0.45}}, {"step": "SiH2I* → SiH2* + I*", "times": "2", "rev-vdW-DF2": [-0.23, 0.0, 12.4, 12.4, 12.4], "r²SCAN+rVV10": [-0.27, 0.0, 12.4, 12.4, 12.4], "optB88-vdW": [-0.26, 0.0, 12.5, 12.5, 12.5], "RPBE": [-0.3, 0.0, 12.4, 12.4, 12.4], "bonds_at_the_saddle": "Si–I 3.03 Å", "log10_prefactor": 12.5}, {"step": "SiH2* → SiH* + H*", "times": "2", "rev-vdW-DF2": [0.29, 0.57, 7.9, 8.9, 9.6], "r²SCAN+rVV10": [0.37, 0.62, 7.4, 8.5, 9.2], "optB88-vdW": [0.31, 0.6, 7.6, 8.6, 9.3], "RPBE": [0.38, 0.58, 7.8, 8.8, 9.5], "bonds_at_the_saddle": "Si–H 2.15 Å", "log10_prefactor": 13.9}, {"step": "SiH* → Si* + H*", "times": "2", "rev-vdW-DF2": [-0.11, 0.29, 10.8, 11.2, 11.5], "r²SCAN+rVV10": [-0.16, 0.29, 10.7, 11.1, 11.5], "optB88-vdW": [-0.02, 0.39, 9.7, 10.3, 10.8], "RPBE": [-0.07, 0.35, 10.1, 10.7, 11.1], "bonds_at_the_saddle": "Si–H 1.92 Å", "log10_prefactor": 13.7}, {"step": "HfSi(s) + Si* → HfSi2(s)", "reaction_energy_eV": {"rev-vdW-DF2": -0.21, "r²SCAN+rVV10": -0.19, "optB88-vdW": -0.21, "RPBE": -0.19}}, {"step": "2 H* → H2*", "times": "2", "rev-vdW-DF2": [0.09, 0.67, 6.5, 7.7, 8.6], "r²SCAN+rVV10": [0.1, 0.71, 6.1, 7.4, 8.3], "optB88-vdW": [0.05, 0.66, 6.6, 7.8, 8.6], "RPBE": [-0.03, 0.62, 7.1, 8.2, 9.0], "bonds_at_the_saddle": "H–H 1.29 Å", "log10_prefactor": 13.6}, {"step": "H2* → H2(g)", "times": "2", "rev-vdW-DF2": [0.38, 0.38, 11.0, 11.6, 11.9], "r²SCAN+rVV10": [0.44, 0.44, 10.4, 11.1, 11.5], "optB88-vdW": [0.37, 0.37, 11.2, 11.7, 12.1], "RPBE": [0.18, 0.18, 13.0, 13.1, 13.1], "log10_prefactor": 14.9}, {"step": "I* → I(g)", "times": "4", "values": "as above"}]}]}, "competing_reactions": {"fastest_steps_of_each_reactant_and_ligand": {"HfI4*": [{"step": "HfI4* → HfI3* + I*", "values": "as above"}, {"step": "HfI4* + Si* → HfI3* + SiI*", "rev-vdW-DF2": [0.39, 0.48, 7.0, 7.9, 8.6], "r²SCAN+rVV10": [0.49, 0.64, 5.4, 6.6, 7.4], "optB88-vdW": [0.38, 0.54, 6.4, 7.5, 8.2], "RPBE": [0.25, 0.69, 4.8, 6.1, 7.0], "bonds_at_the_saddle": "Hf–I 3.62 Å, I–Si 3.22 Å", "log10_prefactor": 12.2}, {"step": "HfI4* + SiI3* → HfI3* + SiI4*", "rev-vdW-DF2": [0.43, 1.33, -2.2, 0.3, 2.0], "r²SCAN+rVV10": [0.51, 1.33, -2.1, 0.4, 2.1], "optB88-vdW": [0.57, 1.36, -2.4, 0.1, 1.9], "RPBE": [0.73, 1.21, -0.9, 1.4, 2.9], "bonds_at_the_saddle": "Hf–I 3.97 Å, I–Si 3.12 Å", "log10_prefactor": 12.0}, {"step": "HfI4* → HfI4(g)", "rev-vdW-DF2": [3.42, 3.42, -17.8, -11.7, -7.4], "r²SCAN+rVV10": [3.56, 3.56, -19.3, -12.9, -8.5], "optB88-vdW": [3.4, 3.4, -17.6, -11.5, -7.2], "RPBE": [1.46, 1.46, 3.1, 5.6, 7.3], "log10_prefactor": 18.4}], "SiH2I2*": [{"step": "SiH2I2* → SiH2I* + I*", "note": "Its lowest proposed path had no saddle. Any further barrier is the height of a pose on that path over the lowest one.", "rev-vdW-DF2": [-0.4, 0.0, 13.0, 13.1, 13.1], "r²SCAN+rVV10": [-0.48, 0.0, 13.0, 13.1, 13.1], "optB88-vdW": [-0.36, 0.0, 13.0, 13.1, 13.1], "RPBE": [-0.45, 0.0, 13.0, 13.1, 13.1], "log10_prefactor": 13.1}, {"step": "SiH2I2* → SiHI2* + H*", "rev-vdW-DF2": [-0.12, 0.51, 7.3, 8.1, 8.7], "r²SCAN+rVV10": [-0.08, 0.46, 7.8, 8.6, 9.1], "optB88-vdW": [-0.04, 0.68, 5.5, 6.6, 7.4], "RPBE": [0.0, 0.46, 7.9, 8.6, 9.1], "bonds_at_the_saddle": "Si–H 2.03 Å", "log10_prefactor": 12.6}, {"step": "SiH2I2* → SiH2I2(g)", "rev-vdW-DF2": [2.4, 2.4, -8.7, -4.4, -1.4], "r²SCAN+rVV10": [2.38, 2.38, -8.4, -4.2, -1.2], "optB88-vdW": [2.47, 2.47, -9.5, -5.0, -1.9], "RPBE": [1.2, 1.2, 4.1, 6.1, 7.6], "log10_prefactor": 16.7}]}, "the_precursor_alone": {"about": "One dose and purge of the precursor on the clean face at 400 °C, in rev-vdW-DF2's simulation.", "gases_given_off_less_taken_up_per_nm2": {"HfI4(g)": -1.5}, "left_on_each_nm2": {"I*": 0.98, "HfI3*": 0.98, "HfI4*": 0.55, "Si*": 0.06}, "one_of_its_routes": "HfI4(g) → HfI4*", "steps": [{"step": "HfI4(g) → HfI4*", "values": "as above"}]}, "by_thermodynamics": {"about": "Each reactant's most favourable overall reaction by itself or with the film, whatever its rate, among the calculated solids and this network's gases, by rev-vdW-DF2's free energy at 300 °C.", "HfI4": "none", "SiH2I2": {"reaction": "2 HfSi(s) + SiH2I2(g) → 3/2 HfSi2(s) + 1/2 HfI4(g) + H2(g)", "electronic energy, and free energy at 200, 300 and 400 °C with each gas at 1 bar, in eV": {"rev-vdW-DF2": [-0.69, -0.93, -0.97, -1.02], "r²SCAN+rVV10": [-0.55, -0.79, -0.83, -0.88], "optB88-vdW": [-0.67, -0.91, -0.95, -1.0], "RPBE": [-0.5, -0.74, -0.78, -0.83]}, "agreement": "The functionals agree on the sign at 300 °C, where they differ by up to 0.19 eV, or 22% of its mean size."}}, "decomposition_in_the_gas": {"method": "Single points in Gaussian bases in our DFT code, on PBE0-D3(BJ) structures, for the single steps that a search with the learned potential OrbMol-v2 found likeliest. Saddles have transition-state theory's rates, and bonds that break without one a ceiling, from rejoining at every collision. The rates are for 10 Pa of the vapour in 100 Pa of N2, and are forward ones alone, so less is lost where the products rejoin. Surfaces, chains and routes of several steps aren't counted, and can be far faster. Against 5 measured rates of silanes' and aluminium alkyls' eliminations at high pressure, the rates were off by a mean factor of 18.1 in ωB97M-V, 19.8 in PBE0-D3(BJ) and 86.0 in r²SCAN-D4. As free-energy barriers, in ωB97M-V, 8 differences between them of over 0.2 eV (0.68 on average) were 29% off, and 100% had the right sign. So ωB97M-V missed our pass mark (tenfold, with differences under 50% off and 85% right in sign). No transition metal's rate was checked, nor the slowing at low pressure. These rates aren't in the simulation.", "HfI4": {"fastest_at_400_°C": "HfI4 → HfI3 + I", "log10 of a ceiling on the calculated channels' forward rate per second at 200, 300 and 400 °C": {"ωB97M-V": [-20.1, -14.1, -10.0], "PBE0-D3(BJ)": [-21.8, -15.4, -11.1], "r²SCAN-D4": [-21.5, -15.2, -10.9], "ωB97M(2)": [-22.6, -16.1, -11.7], "CCSD(T)": [-22.4, -15.9, -11.5]}}, "SiH2I2": {"fastest_at_400_°C": "SiH2I2 → SiHI + HI", "log10 of the calculated channels' forward rate per second at 200, 300 and 400 °C": {"ωB97M-V": [-13.2, -8.7, -5.7], "PBE0-D3(BJ)": [-14.2, -9.5, -6.2], "r²SCAN-D4": [-14.1, -9.3, -6.1], "ωB97M(2)": [-13.8, -9.3, -6.1], "CCSD(T)": [-13.5, -9.0, -5.8]}}}}, "simulated_growth": {"about": "Simulated every 25 °C. Growth is the metal's atoms a nm² in the last cycle, and counts from 0.15. It's unlimited, as in chemical vapour deposition, if it's over 30 or if a dose of the precursor by itself still deposits over a quarter as much after 200 to 1,900 s of it, on the shared steps, which lack any traps or routes that this cycle's add. That deposit may then still be changing, by tenfold or more. What one reactant deposits otherwise is named at about that share, and etching is a net loss of the metal. Such rates assume an endless supply of gas. Self-limited growth needn't be saturated, since the cycle may clear the residues that stop a reactant by itself. A window is where growth is self-limited, the metal's share of the deposit is within 9 at.% of the film's, the precursor doesn't go on depositing with its residues, and no foreign solid is named. One is named only if it's favoured at the end of every dose (in unlimited growth, of the precursor's), among the elements and the incomplete set of compounds, nearly all binary, that were calculated. The face also has to hold over one atom a nm² of each of its foreign elements, even if only in whole ligands, so a solid may be favoured within a window too. Of several, the one that gains most for each of its atoms is named, though another may be more stable. Where the cycles swing, and no solid passes that test in all of them, one that passes it in over half of them is named. All four functionals put every checked deposition from a halide, a carbonyl or RuO4 too far uphill, by about half of its enthalpy's mean size, so a lack of growth, or etching, may be false even where they agree.", "rev-vdW-DF2": {"outcomes": {"50 to 525 °C": "no growth of HfSi", "550 to 650 °C": "self-limited growth, off the film's composition"}, "°C": [100, 150, 200, 250, 300, 350, 400], "Hf in a cycle": [0, 0, 0, 0, 0, 0, 0], "Si in a cycle": [0, 0, 0, 0, 0, 0, 0], "Hf from the precursor alone": [0, 0, 0, 0, 0, 0, 0], "still_changing_in_the_last_cycle": "550 °C", "where_the_layer_swings_from_cycle_to_cycle_so_that_the_last_ones'_mean_is_given": "525 °C", "at_400_°C_where_the_cycles_give_no_growth": {"left_on_each_nm2": {"Si*": 15, "I*": 3.5, "HfI4*": 0.071}, "most_limiting_step": "The face is still slowly filling with I, of which the doses remove less than they bring."}}, "r²SCAN+rVV10": {"outcomes": {"50 to 600 °C": "no growth of HfSi", "625 to 650 °C": "self-limited growth, off the film's composition"}, "°C": [100, 150, 200, 250, 300, 350, 400], "Hf in a cycle": [0, 0, 0, 0, 0, 0, 0], "Si in a cycle": [0, 0, 0, 0, 0, 0, 0], "Hf from the precursor alone": [0, 0, 0, 0, 0, 0, 0], "at_400_°C_where_the_cycles_give_no_growth": {"left_on_each_nm2": {"Si*": 15, "I*": 3.9}}}, "optB88-vdW": {"outcomes": {"50 to 525 °C": "no growth of HfSi", "550 to 650 °C": "self-limited growth, off the film's composition"}, "°C": [100, 150, 200, 250, 300, 350, 400], "Hf in a cycle": [0, 0, 0, 0, 0, 0, 0], "Si in a cycle": [0, 0, 0, 0, 0, 0, 0], "Hf from the precursor alone": [0, 0, 0, 0, 0, 0, 0], "at_400_°C_where_the_cycles_give_no_growth": {"left_on_each_nm2": {"Si*": 15, "I*": 3.9}}}, "RPBE": {"outcomes": {"50 to 525 °C": "no growth of HfSi", "550 to 625 °C": "self-limited growth, off the film's composition", "650 °C": "self-limited growth, off the film's composition; a dose converts or removes nearly all of the main solid within reach, so the amounts may depend on that assumed depth"}, "°C": [100, 150, 200, 250, 300, 350, 400], "Hf in a cycle": [0, 0, 0, 0, 0, 0, 0], "Si in a cycle": [0, 0, 0, 0, 0, 0, 0], "Hf from the precursor alone": [0, 0, 0, 0, 0, 0, 0], "where_the_layer_swings_from_cycle_to_cycle_so_that_the_last_ones'_mean_is_given": "500 °C", "at_400_°C_where_the_cycles_give_no_growth": {"left_on_each_nm2": {"Si*": 15, "I*": 1.4}, "most_limiting_step": "I* → I(g), in the dose and purge of SiH2I2. Its barrier on the bare face is 2.48 eV. Made ten times faster both ways, it raises the growth a few cycles later from 8.8e-05 to 0.00026, the most of 15 tried that pile up no residue. Over the last 20 of 200 more cycles the mean growth is 0.0014 with that haste, and 0.00024 without."}}, "rev-vdW-DF2, if every adsorbate crowds every other": {"50 °C": "no growth of HfSi, with solid HfI3 favoured", "75 to 650 °C": "no growth of HfSi"}, "rev-vdW-DF2, if a metal atom can join or leave the film with one halogen, as at a kink": {"50 to 500 °C": "no growth of HfSi", "525 to 575 °C": "self-limited growth, off the film's composition", "600 to 650 °C": "self-limited growth, off the film's composition; a dose converts or removes nearly all of the main solid within reach, so the amounts may depend on that assumed depth"}}, "one_simulated_cycle": {"about": "Cycle 100 of rev-vdW-DF2's simulation at 550 °C, on each nm². Only the largest amounts are given.", "doses": [{"dose": "HfI4", "gases_given_off_less_taken_up": {"SiI2(g)": 0.61, "HfI4(g)": -0.47, "I(g)": 0.42, "I2(g)": 0.077}, "left_after_its_purge": {"Si*": 15, "I*": 2.9, "HfI3*": 0.24, "HfI4*": 0.057}, "change_in_solids": {"HfSi(s)": 0.8, "HfSi2(s)": -0.69}}, {"dose": "SiH2I2", "gases_given_off_less_taken_up": {"SiH2I2(g)": -1.1, "H2(g)": 0.95, "I(g)": 0.49, "HfI4(g)": 0.29, "HI(g)": 0.27, "SiI2(g)": 0.12, "I2(g)": 0.037}, "left_after_its_purge": {"Si*": 15, "I*": 3.7}, "change_in_solids": {"HfSi2(s)": 0.86, "HfSi(s)": -0.8}}]}, "simulated_window_up_to_400_°C": {"rev-vdW-DF2": "none", "r²SCAN+rVV10": "none", "optB88-vdW": "none", "RPBE": "none", "agreement": "No functional has one.", "rev-vdW-DF2, if every adsorbate crowds every other": "none", "rev-vdW-DF2, if a metal atom can join or leave the film with one halogen, as at a kink": "none"}}